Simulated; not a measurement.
{"formula": "Tl2Pt(CN)4", "space_group": "P2_1/c", "property": "Bader charges", "method": {"name": "r²SCAN, with Bader's analysis of the density", "program": "our DFT code", "known_error": "In our tests on over 100 crystals, our DFT code's and VASP's mean charges of an element differed by 0.01 e in the median, and by about 0.3 e at most, in perchlorates, where our DFT code's match a calculation with all the electrons."}, "notes": ["A Bader charge is not an oxidation state: in a salt it's usually smaller, and in an alloy it also counts how the atoms share the space.", "Our own script averages the atoms' charges, and gives any maximum of the density on a bond between two like atoms of a non-metal or metalloid to those atoms.", "The values leave out spin–orbit coupling.", "The remaining notes are on the crystal's structure and ground state.", "The gap in r²SCAN is typically 20 to 30% too narrow, by our tests.", "With spin–orbit coupling a gap in r²SCAN is usually too narrow, so it needn't be nearer the real one than the gap without."], "structure": {"cell": {"a": 6.394, "b": 7.329, "c": 9.937, "beta": 112.23}, "sites": [["Tl", "4e", 0.3088, 0.1482, 0.5801], ["Pt", "2a", 0, 0, 0], ["C", "4e", 0.005, 0.4997, 0.7009], ["C", "4e", 0.2674, 0.663, 0.5636], ["N", "4e", 0.0084, 0.0005, 0.3187], ["N", "4e", 0.4238, 0.7405, 0.1029]], "relaxed_in": "r²SCAN", "starting_structure": "a measured one from the Crystallography Open Database"}, "values": {"mean_charges_e": {"Tl": 0.82, "Pt": 0.58, "C": 0.88, "N": -1.43}, "mean_basin_volumes_Å3": {"Tl": 30.8, "Pt": 19.7, "C": 11.5, "N": 21.3}}, "ground_state": {"method": "r²SCAN", "program": "our DFT code", "energy_above_hull_meV_per_atom": 175, "magnetic_order": "none"}, "run_times": {"this_property": ["Our DFT code, r²SCAN single point with Bader charges (22 atoms, 90 k-points): 16 s on 16 vCPUs (AMD EPYC)."]}}